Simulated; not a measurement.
{"material": "amorphous Ge₄₂As₂₇Se₃₁", "family": "infrared chalcogenide glasses", "design": {"base": "Ge", "second": "Se", "second_percent": 31, "third": "As", "third_percent": 27, "fourth": null, "fourth_percent": 0}, "nominal_atomic_percent": {"As": 27.0, "Ge": 42.0, "Se": 31.0}, "method": "A learned potential (a NEP) cooled 6 melts of about 100 atoms (starting temperature 1200 K) at 0.7 K/ps, under 0.3 GPa, and another, PET-MAD, annealed them. r²SCAN+rVV10 then relaxed each glass's atoms and volume at 0 K. The melts were cooled under a load, which was chosen to bring six trial glasses near their measured densities. So fast a quench leaves more disorder than a real glass has, and the composition may really crystallise or unmix. VASP then calculated the cells in r²SCAN+rVV10 at one k-point, without spin. A cell counts as relaxed if no force is over 0.15 eV/Å. A learned potential proposes how the ions follow a strain or a field, and directions in which it slides are pinned. That can leave one cell's modulus a fifth too high. The moduli are Voigt's averages, an upper bound. Neighbours are counted within 0.4 Å of the sum of their covalent radii but not across four-membered rings, and their means are over the atoms. The mean bond length averages each kind of bond's median. The formation energy is from the elements' crystals and molecules, whose runs had their own cutoff and k-meshes, with no correction. The electrons' responses are plain r²SCAN's. The spectrum is of independent electrons on a finer mesh, with the empty bands raised by HSE06's shift. Tauc's line is fitted where α is 100,000 to 400,000 per cm. The index is at 1550 nm, from that spectrum alone. The index leaves out the defects' absorption, below the Tauc gap or under 0.25 eV in r²SCAN. A nearly gapless cell's index can be a fifth from the others'.", "check_against_measurements": {"summary": "Against measurements on chalcogenide films and glasses, this method's mean error, and its root-mean-square error in a change, were: density 3% low and 4% (32 cases, and 1 with no value); Young's modulus 14% low and 20% (32 cases); index 7% high and 11% (18 cases); dielectric constant κ 4% high and 24% (8 cases, and 2 with no value); Tauc gap 22% low and 29% (27 cases). Over amorphous materials of all sorts, they were 1% high and 2% for 50 bond lengths, and 1% high and 13% for 53 coordination numbers. Between like materials the Tauc gap did no better than predicting no change. There were too few cases to judge dielectric constant κ. No formation energy or thermal conductivity was compared.", "properties": {"density": {"bar": "met", "least_change_taken_as_resolved": "10%"}, "Young's modulus": {"bar": "missed, with an error in a change of 20%, against a bar of 13% and 44% for predicting no change", "least_change_taken_as_resolved": "22%"}, "refractive index": {"bar": "missed, with an error in a change of 11%, against a bar of 3.5% and 22% for predicting no change", "least_change_taken_as_resolved": "13%"}, "mean bond length": {"bar": "missed, with an error in a change of 2.7% among films, against a bar of 2% and 22% for predicting no change", "least_change_taken_as_resolved": "4%"}, "mean coordination number": {"bar": "missed, with an error in a change of 13% (15% among films), against a bar of 10% and 69% for predicting no change", "least_change_taken_as_resolved": "17%"}}, "failed": {"Tauc gap, between like materials": "an error in a change of 29%, against a bar of 9% and 24% for predicting no change"}}, "remarks": ["Tauc's line is fitted to the cells' mean r²SCAN spectrum of independent electrons, raised by that much, where α is 100,000 to 400,000 cm⁻¹."], "caution": "Some of these results are doubtful; see the notes after them.", "density_g_per_cm3": {"mean": 4.842, "standard_error": 0.038, "cells": 6}, "youngs_modulus_gpa": {"mean": 35.575, "standard_error": 1.608, "cells": 6}, "refractive_index": {"mean": 4.058, "standard_error": 0.162, "cells": 4}, "static_dielectric_constant": {"mean": 20.701, "standard_error": 1.452, "cells": 3}, "tauc_gap_ev": {"mean": 0.708, "standard_error": 0.052, "cells": 4}, "mean_coordination": {"mean": 3.103, "standard_error": 0.013, "cells": 6}, "mean_bond_length_angstrom": {"mean": 2.465, "standard_error": 0.003, "cells": 6}, "formation_energy_ev_per_atom": {"mean": -0.024, "standard_error": 0.003, "cells": 6}, "reuss_lower_bound_on_youngs_modulus_gpa": 31.459, "neighbours": {"As": {"As": {"number": 1.123, "median_distance_angstrom": 2.483}, "Ge": {"number": 1.932, "median_distance_angstrom": 2.487}, "Se": {"number": 0.08, "median_distance_angstrom": 2.421}}, "Ge": {"As": {"number": 1.242, "median_distance_angstrom": 2.487}, "Ge": {"number": 0.944, "median_distance_angstrom": 2.526}, "Se": {"number": 1.567, "median_distance_angstrom": 2.426}}, "Se": {"As": {"number": 0.07, "median_distance_angstrom": 2.421}, "Ge": {"number": 2.124, "median_distance_angstrom": 2.426}}}, "spectrum": {"note": "Near and below the gap it includes the defect states that so fast a quench leaves.", "photon_energy_ev": [0.2, 0.7, 1.2, 1.7, 2.2, 2.7, 3.2, 3.7], "epsilon_2": [0.0, 4.368, 4.673, 6.826, 8.933, 10.613, 12.012, 12.785]}, "notes_on_the_results": {"remarks": ["Cell 1 gave no response to a field. Its ε∞ was very uneven or far too large, as a level in the gap can make it, and is left out.", "Cell 4's response to a field is kept, but is doubtful. Its gap in r²SCAN is under 0.25 eV on the spectrum's finer mesh, and defect levels often inflate such a cell's ε∞, which here is 15.9.", "Where a cell's gap on that mesh is over 0.25 eV, ε∞ is 11.8, 14.1.", "HSE06's highest filled and lowest empty levels at Γ, which may be a defect's, lie 0.87, 1.03, 0.74, 0.95 eV apart in the cells. It puts the six levels on each side of the gap 0.33 eV further apart, on average, than r²SCAN does.", "The cells' own indices are 3.875, 3.756, 4.151, 4.449, and those cells' mean density is 4.806 g/cm³.", "These cells' mean spectrum absorbs at the index's wavelength (α is about 40,000 cm⁻¹), so that figure is the real part."]}, "run_times": ["melt and quench on a learned NEP in LAMMPS, and an anneal on PET-MAD-S 1.6, 6 runs (97 to 103 atoms): 1,179 to 1,296 s each on 4 vCPUs (AMD EPYC).", "r²SCAN+rVV10 relaxation in VASP, 6 runs (97 to 103 atoms): 461 to 925 s each on 16 vCPUs (AMD EPYC).", "r²SCAN response to a field in VASP, 4 runs (97 to 103 atoms): 1,151 to 2,579 s each on 16 vCPUs (AMD EPYC, Intel Xeon).", "r²SCAN+rVV10 force constants in VASP, 4 runs (97 to 103 atoms): 335 to 617 s each on 16 vCPUs (AMD EPYC, Intel Xeon).", "r²SCAN+rVV10 elastic constants in VASP, 6 runs (97 to 103 atoms): 721 to 1,329 s each on 16 vCPUs (AMD EPYC).", "HSE06 levels in VASP, 4 runs (97 to 103 atoms): 107 to 196 s each on 16 vCPUs (AMD EPYC, Intel Xeon).", "r²SCAN optical spectrum in VASP, 4 runs (97 to 103 atoms): 563 to 764 s each on 16 vCPUs (AMD EPYC)."]}